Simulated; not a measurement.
{"formula": "Ga2Te5", "space_group": "C2/m", "property": "infrared spectrum", "method": {"name": "r²SCAN+rVV10, from the harmonic vibrations at Γ and the Born charges, with the response to a field in r²SCAN", "program": "dft", "known_error": "In our tests of r²SCAN on 200 measured infrared and Raman lines of 41 crystals, half of the frequencies were within 1.6% and nine in ten within 7%, soft ones worst, but no intensity was compared with a measurement."}, "notes": ["By symmetry, the optical modes are 6Ag + 3Bg, seen in Raman spectra alone; and 3Au + 6Bu, seen in infrared spectra alone.", "Only a few kinds of bond are examined in naming a mode's motion, so it may also stretch others.", "The lines are at their harmonic, transverse frequencies. Stability away from Γ wasn't calculated. Intensities are areas, averaged over directions and for a mole of the formula as it's written. A relative one has the largest as 100, and is null where symmetry forbids the line. Brackets give the direction of the field that is absorbed. Only the main shares of the kinetic energy are given.", "The values leave out spin–orbit coupling.", "The remaining notes are on the crystal's structure and ground state.", "Without spin–orbit coupling, a narrow gap in r²SCAN+rVV10 of a compound of Sb, Te, Hg or Tl can be too wide as well as too narrow."], "caution": "The crystal's structure or ground state is in some doubt; see the notes after the results.", "structure": {"cell": {"a": 13.363, "b": 4.172, "c": 9.955, "beta": 126.14}, "sites": [["Ga", "4i", 0.3773, 0, 0.5954], ["Te", "2a", 0, 0, 0], ["Te", "4i", 0.1819, 0, 0.6084], ["Te", "4i", 0.4085, 0, 0.1226]], "relaxed_in": "r²SCAN+rVV10", "starting_structure": "a calculated one from the Alexandria database"}, "values": {"infrared_active_lines": 9, "strongest_line_cm-1": 64, "its_intensity_km_per_mol": 717, "total_intensity_km_per_mol": 1581, "highest_polar_longitudinal_frequency_cm-1": 244, "lines": [{"frequency_cm-1": 44, "symmetry": "Au (∥ b)", "relative_intensity": 9, "raman_active": false, "kinetic_energy": "Te 84%, Ga 16%"}, {"frequency_cm-1": 47, "symmetry": "Bu (⊥ b)", "relative_intensity": 0, "raman_active": false, "kinetic_energy": "Te 85%"}, {"frequency_cm-1": 51, "symmetry": "Ag", "relative_intensity": null, "raman_active": true, "kinetic_energy": "Te 76%, Ga 24%"}, {"frequency_cm-1": 64, "symmetry": "Au (∥ b)", "relative_intensity": 100, "raman_active": false, "kinetic_energy": "Te 96%"}, {"frequency_cm-1": 66, "symmetry": "Bg", "relative_intensity": null, "raman_active": true, "kinetic_energy": "Te 63%, Ga 37%"}, {"frequency_cm-1": 85, "symmetry": "Ag", "relative_intensity": null, "raman_active": true, "kinetic_energy": "Te 72%, Ga 28%"}, {"frequency_cm-1": 90, "symmetry": "Bu (⊥ b)", "relative_intensity": 3, "raman_active": false, "kinetic_energy": "Te 96%"}, {"frequency_cm-1": 103, "symmetry": "Bg", "relative_intensity": null, "raman_active": true, "kinetic_energy": "Te 100%"}, {"frequency_cm-1": 116, "symmetry": "Ag", "relative_intensity": null, "raman_active": true, "kinetic_energy": "Te 99%"}, {"frequency_cm-1": 117, "symmetry": "Bu (⊥ b)", "relative_intensity": 7, "raman_active": false, "kinetic_energy": "Te 92%"}, {"frequency_cm-1": 137, "symmetry": "Ag", "relative_intensity": null, "raman_active": true, "kinetic_energy": "Te 97%"}, {"frequency_cm-1": 143, "symmetry": "Bu (⊥ b)", "relative_intensity": 20, "raman_active": false, "kinetic_energy": "Te 98%"}, {"frequency_cm-1": 161, "symmetry": "Ag", "relative_intensity": null, "raman_active": true, "kinetic_energy": "Ga 67%, Te 33%", "motion": "stretches Ga–Te"}, {"frequency_cm-1": 163, "symmetry": "Au (∥ b)", "relative_intensity": 40, "raman_active": false, "kinetic_energy": "Ga 62%, Te 38%", "motion": "stretches Ga–Te"}, {"frequency_cm-1": 166, "symmetry": "Bg", "relative_intensity": null, "raman_active": true, "kinetic_energy": "Ga 63%, Te 37%", "motion": "stretches Ga–Te"}, {"frequency_cm-1": 202, "symmetry": "Bu (⊥ b)", "relative_intensity": 11, "raman_active": false, "kinetic_energy": "Ga 64%, Te 36%", "motion": "stretches Ga–Te"}, {"frequency_cm-1": 232, "symmetry": "Bu (⊥ b)", "relative_intensity": 30, "raman_active": false, "kinetic_energy": "Ga 71%, Te 29%", "motion": "stretches Ga–Te"}, {"frequency_cm-1": 250, "symmetry": "Ag", "relative_intensity": null, "raman_active": true, "kinetic_energy": "Ga 77%, Te 23%", "motion": "stretches Ga–Te"}]}, "ground_state": {"method": "r²SCAN+rVV10", "program": "dft", "energy_above_hull_meV_per_atom": 7, "magnetic_order": "none"}, "notes_on_the_results": {"notes": ["The Born charges, as means over directions and each element's atoms, are 2.38 for Ga and −0.95 for Te. A line's dipole needn't follow from the mean Born charges, since their principal values run from 1.20 to 3.00 for Ga and from −4.22 to 7.75 for Te.", "The remaining notes are on the crystal's structure and ground state.", "The crystal lies 7 meV per atom above another structure of this formula, one from the Materials Project in space group I4/m."]}, "run_times": {"this_property": ["r²SCAN+rVV10 finite-difference Γ-point phonons with their ground state (7 atoms, 108 k-points): 47 s on 16 vCPUs (AMD EPYC).", "r²SCAN DFPT permittivity and Born charges with their ground state (7 atoms, 108 k-points, 375-point k-mesh for the density and further k-points of its own for the field's response): 70 s on 16 vCPUs (AMD EPYC).", "Together these used 31 vCPU-minutes."]}}